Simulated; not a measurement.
{"formula": "C10H12Br10S8", "space_group": "P-1", "property": "surface energy and band edges", "of": {"face": "(0 0 1)", "termination": "H, with H at 0.09 Å and C at 0.59 Å beneath it as cut"}, "method": {"name": "r²SCAN+rVV10 on a slab, with HSE06 for the band edges that are marked so", "program": "dft", "known_error": "In our tests on ten faces, ionisation energies were on average 0.4 eV off in HSE06 and 0.8 in r²SCAN, and up to 1.1 and 1.7 too low (MgO), and seven faces' affinities 0.3 and 0.4 eV off on average, and up to 0.9 and 1.2; the surface energy is untested."}, "notes": ["Layers, chains or molecules can stay where the learned potential left them, with forces under the limit, so the outer atoms' moves are unsure.", "The cut breaks no bond between nearest neighbours.", "The slab is bare and stoichiometric. A learned potential (PET-OMat) chose its cut and starting positions, from which r²SCAN+rVV10 relaxed it, with its middle held. A reconstruction may have been missed."], "caution": "The crystal's structure or ground state is in some doubt; see the notes after the results.", "structure": {"cell": {"a": 6.44, "b": 7.022, "c": 17.206, "alpha": 82.95, "beta": 80.71, "gamma": 69.42}, "sites": [["C", "2i", 0.0996, 0.2459, 0.4609], ["C", "2i", 0.262, 0.9015, 0.7267], ["C", "2i", 0.2744, 0.3725, 0.0782], ["C", "2i", 0.3237, 0.2768, 0.3132], ["C", "2i", 0.356, 0.2951, 0.2314], ["H", "2i", 0.065, 0.704, 0.5043], ["H", "2i", 0.1533, 0.0825, 0.4539], ["H", "2i", 0.1427, 0.4416, 0.0406], ["H", "2i", 0.2178, 0.2823, 0.4902], ["H", "2i", 0.4014, 0.445, 0.0625], ["H", "2i", 0.3437, 0.2087, 0.0719], ["S", "2i", 0.0638, 0.3871, 0.3661], ["S", "2i", 0.1385, 0.4252, 0.1771], ["S", "2i", 0.372, 0.8117, 0.8115], ["S", "2i", 0.4384, 0.8486, 0.643], ["Br", "2i", 0.0347, 0.9368, 0.2746], ["Br", "2i", 0.152, 0.9202, 0.0379], ["Br", "2i", 0.4166, 0.2697, 0.8833], ["Br", "2i", 0.4531, 0.3129, 0.731], ["Br", "2i", 0.4952, 0.6459, 0.4186]], "relaxed_in": "r²SCAN+rVV10", "starting_structure": "a measured one from the Crystallography Open Database", "slab": {"atoms": 80, "thickness_A": 33.9, "surface_cell": {"a": 6.44, "b": 7.02, "gamma": 69.4}}}, "values": {"surface_energy_J_per_m2": 0.11, "ionisation_energy_eV": 5.11, "electron_affinity_eV": 3.78, "ionisation_energy_hse06_eV": 5.51, "electron_affinity_hse06_eV": 3.47, "gap_at_face_eV": 1.33, "tensile_surface_stress_averaged_over_directions_N_per_m": 0.0, "outer_atoms_move_out_from_slab_middle_A": {"H": 0.04}}, "ground_state": {"method": "r²SCAN+rVV10", "program": "dft", "energy_above_hull_meV_per_atom": 146, "magnetic_order": "none"}, "notes_on_the_results": {"notes": ["The remaining notes are on the crystal's structure and ground state.", "In our tests on crystals of molecules, so narrow a gap in r²SCAN+rVV10 was typically 25 to 40% narrower than HSE06's, which may itself be too narrow."]}, "run_times": {"this_property": ["The learned potential PET-OMat, first guess at the structure, which DFT may not use (40 atoms): 18 s on 4 vCPUs (AMD EPYC).", "The learned potential PET-OMat, screening and relaxations of candidate slabs, 4 runs: from 3.0 min (at most 128 atoms, 1 face) to 25 min (at most 128 atoms, 13 faces) on 16 vCPUs (AMD EPYC), summing to 41 min.", "r²SCAN+rVV10 relaxation in a fixed cell, 6 runs (cell with vacuum): from 3.2 min (40 atoms, 9 k-points, 11 steps) to 57 min (160 atoms, 2 k-points, 14 steps) on 16 vCPUs (AMD EPYC), summing to 2.1 h.", "r²SCAN+rVV10 single point, 11 runs: from 21 s (40 atoms, 32 k-points) to 4.8 min (120 atoms, 8 k-points, cell with vacuum) on 16 vCPUs, summing to 18 min.", "r²SCAN+rVV10 single point (240 atoms, 4 k-points, cell with vacuum): 4.6 min on 32 vCPUs (AMD EPYC).", "r²SCAN+rVV10 single point with band energies (240 atoms, 4 k-points, bands at 14 k-points, cell with vacuum): 9.7 min on 32 vCPUs (AMD EPYC).", "r²SCAN+rVV10 single point with band energies, 4 runs: from 10 s (40 atoms, 12 k-points, bands at 1 k-point) to 8.4 min (120 atoms, 8 k-points, bands at 17 k-points, cell with vacuum) on 16 vCPUs (AMD EPYC), summing to 12 min.", "HSE06 single point with band energies (40 atoms, 12 k-points, bands at 6 k-points): 4.7 min on 32 vCPUs (AMD EPYC).", "HSE06 single point (160 atoms, 1 k-point, cell with vacuum): 13 min on 32 vCPUs (AMD EPYC).", "HSE06 single point, 2 runs (cell with vacuum): 3.3 min (40 atoms, 4 k-points) and 10 min (80 atoms, 2 k-points) on 16 vCPUs (AMD EPYC).", "Together these used 73 vCPU-hours.", "These runs were for 3 cuts of its faces together."]}}